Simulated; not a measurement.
{"formula": "Ga4Al3", "space_group": "C2/m", "property": "relaxed structure and formation energy", "method": {"name": "r²SCAN", "program": "dft", "known_error": "On alloys and other crystals with few anions or none in our tests, it missed measured formation enthalpies by 0.05 eV per atom and volumes by 1.5% on average. Its competing phases and elements may have used any of our builds. Put on one zero, their energies agreed within 0.13 meV per atom in nine of ten, but about one magnetic run in fifty ended in another state."}, "notes": ["The hull is built from a list of measured and predicted phases of these elements, in the same method. Most of those were relaxed by a learned potential and then loosely by DFT, which in a few left the potential's cell as it was.", "The states at the Fermi level are averaged over about 0.1 eV.", "A label such as Ga1 counts that element's sites, in the structure's order.", "The formation energy is relative to α-Ga and fcc Al.", "Our list of phases has no other structure of this formula, so none was compared."], "values": {"formation_energy_eV_per_atom": 0.117, "energy_above_hull_meV_per_atom": 117, "cohesive_energy_eV_per_atom": 3.04, "band_gap_eV": 0.0, "states_at_fermi_level_per_eV_per_atom": 0.34, "unenhanced_sommerfeld_coefficient_mJ_per_K2_per_mol_of_atoms": 0.81, "density_g_per_cm3": 4.88, "volume_Å3_per_atom": 17.5, "magnetic_order": "none", "dimensions_of_bonding": 3, "is_polar": false, "nearest_neighbours_Å": {"Ga–Ga": 2.58, "Ga–Al": 2.71}, "neighbours": {"Ga1": "5 Ga (1 at 2.58, 2 at 2.96 and 2 at 2.99 Å) and 4 Al (1 at 2.71, 1 at 2.74 and 2 at 2.75 Å)", "Ga2": "5 Al (2 at 2.71, 1 at 2.73 and 2 at 2.93 Å) and 6 Ga (2 at 2.89, 2 at 2.96 and 2 at 2.99 Å)", "Al1": "6 Ga at 2.71 Å and 4 Al (2 at 2.81 and 2 at 2.96 Å)", "Al2": "6 Ga at 2.73 to 2.93 Å and 5 Al (1 at 2.81, 2 at 2.96 and 2 at 3.02 Å)"}, "lowest_mixture_of_other_formulas": [{"formula": "Ga", "share_of_atoms": 0.571}, {"formula": "Al", "share_of_atoms": 0.429}], "energy_above_that_mixture_meV_per_atom": 117}, "structure": {"cell": {"a": 13.185, "b": 2.956, "c": 7.243, "beta": 119.8}, "sites": [["Ga", "4i", 0.0682, 0, 0.42], ["Ga", "4i", 0.3582, 0, 0.0919], ["Al", "2a", 0, 0, 0], ["Al", "4i", 0.2387, 0, 0.3092]], "relaxed_in": "r²SCAN", "before_relaxation": {"source": "a calculated one from the Alexandria database", "space_group": "C2/m", "cell": {"a": 14.162, "b": 2.856, "c": 7.28, "beta": 120.85}, "sites": [["Ga", "4i", 0.0732, 0, 0.4326], ["Ga", "4i", 0.361, 0, 0.1146], ["Al", "2a", 0, 0, 0], ["Al", "4i", 0.2292, 0, 0.3044]]}}, "notes_on_the_results": {"notes": ["DFT reaches this structure both by itself and after a learned potential has taken the relaxation's first steps. No distortion of lower symmetry was looked for, except any that an order of spins or orbitals brings, so the crystal may be unstable against one.", "No moments survive from a start with parallel spins."]}, "run_times": {"relaxation_and_ground_state": ["The learned potential PET-MAD, first guess at the structure, which DFT may not use (7 atoms): 12 s on 4 vCPUs (AMD EPYC).", "r²SCAN single point, 4 runs (7 atoms): from 8 s (80 k-points, spin-polarised) to 13 s (288 k-points, spin-polarised, light settings) on 4 vCPUs (AMD EPYC), summing to 38 s.", "r²SCAN single point (7 atoms, 756 k-points): 6 s on 16 vCPUs (AMD EPYC).", "r²SCAN relaxation, 4 runs (7 atoms): from 9 s (320 k-points, 2 steps) to 21 s (756 k-points, 13 steps) on 16 vCPUs (AMD EPYC), summing to 58 s.", "r²SCAN relaxation (7 atoms, 120 k-points, 5 steps): 12 s on 4 vCPUs (AMD EPYC).", "r²SCAN single point with band energies (7 atoms, 360 k-points, bands at 477 k-points): 8 s on 16 vCPUs (AMD EPYC).", "Together these used 23 vCPU-minutes."]}}